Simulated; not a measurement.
{"formula": "PbBeSi2O6", "space_group": "C2/c", "property": "electric field gradients and quadrupole couplings", "method": {"name": "r²SCAN", "program": "dft", "known_error": "In our tests on 74 crystals, 83 quadrupole couplings of various elements lay typically 10% from the measured ones, and within 25% four times in five, though small ones can be far off."}, "notes": ["The gradients are for atoms at rest. Vzz is the tensor's principal value of largest size. A coupling is the size of eQVzz/h, for the isotope's tabulated quadrupole moment Q (Stone, IAEA, INDC(NDS)-0833, 2021). A site's number counts its element's sites in the structure's order.", "Spin–orbit coupling is left out, which can move the gradients at and beside Pb. In our tests it moved some heavy elements' by next to nothing, and Bi's in Bi₂Se₃ by over half.", "We haven't compared a gradient at Pb with measurement, so the known error doesn't cover it.", "The remaining notes are on the crystal's structure and ground state.", "The gap in r²SCAN is typically 20 to 30% too narrow, by our tests.", "With spin–orbit coupling a gap in r²SCAN is usually too narrow, so it needn't be nearer the real one than the gap without."], "caution": "Some of these results are doubtful; see the notes after them.", "structure": {"cell": {"a": 9.525, "b": 10.564, "c": 5.356, "beta": 111.39}, "sites": [["Pb", "4e", 0, 0.1744, 0.25], ["Be", "4e", 0, 0.728, 0.25], ["Si", "8f", 0.226, 0.4136, 0.1374], ["O", "8f", 0.0621, 0.3468, 0.0345], ["O", "8f", 0.1397, 0.1869, 0.7361], ["O", "8f", 0.2474, 0.4859, 0.883]], "relaxed_in": "r²SCAN", "starting_structure": "a calculated one from the Alexandria database"}, "values": {"sites": {"Pb": {"Vzz_1e21_V_per_m2": 34.7, "asymmetry": 0.16}, "Be": {"Vzz_1e21_V_per_m2": -0.177, "asymmetry": 0.08, "isotope": "9Be", "quadrupole_coupling_size_MHz": 0.227, "highest_NQR_line_MHz": 0.114}, "Si": {"Vzz_1e21_V_per_m2": -2.51, "asymmetry": 0.56}, "O1": {"Vzz_1e21_V_per_m2": -5.45, "asymmetry": 0.92, "Vzz_axis": "at 76° to its shortest bond (to Si)", "isotope": "17O", "quadrupole_coupling_size_MHz": 3.37, "highest_NQR_line_MHz": 0.903}, "O2": {"Vzz_1e21_V_per_m2": 5.85, "asymmetry": 0.48, "Vzz_axis": "towards a neighbouring Si", "isotope": "17O", "quadrupole_coupling_size_MHz": 3.62, "highest_NQR_line_MHz": 1.04}, "O3": {"Vzz_1e21_V_per_m2": 9.64, "asymmetry": 0.19, "Vzz_axis": "towards a neighbouring Si", "isotope": "17O", "quadrupole_coupling_size_MHz": 5.97, "highest_NQR_line_MHz": 1.78}}}, "ground_state": {"method": "r²SCAN", "program": "dft", "energy_above_hull_meV_per_atom": 57, "magnetic_order": "none"}, "notes_on_the_results": {"notes": ["By Löwdin's projections, O1's p orbital along the axis of Vzz holds 1.80 electrons, and the two across it 1.65 each on average; O2's p orbital along the axis of Vzz holds 1.61 electrons, and the two across it 1.77 each on average; O3's p orbital along the axis of Vzz holds 1.58 electrons, and the two across it 1.81 each on average. These counts move charge from anions to cations, so they compare only between sites with like neighbours, and to about 0.03 electron. In our tests such counts followed large changes of a gradient, but not always those of about 10%.", "Where the asymmetry is near 1, Vzz's sign and axis say little."]}, "run_times": {"this_property": ["r²SCAN single point with electric field gradients (20 atoms, 168 k-points): 14 s on 16 vCPUs (Intel Xeon).", "r²SCAN single point (20 atoms, 168 k-points): 17 s on 16 vCPUs (Intel Xeon).", "Together these used 8.3 vCPU-minutes."]}}